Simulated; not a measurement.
{"formula": "Ho3PON4", "space_group": "I4/mcm", "property": "refractive index and optical absorption", "method": {"name": "r²SCAN by independent particles, moved to HSE06's gap, without excitons, local fields, phonons or spin–orbit coupling", "program": "our DFT code"}, "notes": ["The 4f electrons of Ho are held in the core, so every transition from or to them is missing, and the real crystal can absorb light below these onsets.", "The onsets share the error of HSE06's gap. In our tests on six semiconductors with 4f electrons in the core, HSE06's gap was narrower than the measured one, mostly an edge of absorption, by 0.35 eV on average and by up to 0.6.", "Coordinates of k are in the reciprocal axes of the conventional cell.", "The remaining notes are on the crystal's structure and ground state.", "Ho is calculated as trivalent, with its 4f electrons held in the core, so their moment and levels are left out. Its PAW file is pslibrary's, regenerated with an added f projector that was set by agreement with VASP.", "The gap in r²SCAN is usually too narrow, but the 4f levels that are left out, above all Pr's and Tb's, can really lie inside a wide gap, and make the real one narrower still."], "values": {"refractive_index_at_long_wavelengths": 2.41, "electronic_permittivity": 5.79, "refractive_index_at_589_nm": 2.49, "refractive_index_at_589_nm_by_polarisation": {"across c": 2.48, "along c": 2.5}, "birefringence_at_long_wavelengths": 0.012, "birefringence_at_589_nm": 0.021, "abbe_number": 23, "onset_of_direct_absorption_at_1_per_μm_eV": 3.48, "onset_above_band_gap_eV": 0.75, "onset_of_direct_absorption_at_10_per_μm_eV": 4.34, "direct_absorption_at_589_nm_per_μm": 0, "efficiency_of_an_ideal_solar_cell_0.5_μm_thick_by_direct_absorption_percent": 1.9}, "structure": {"cell": {"a": 6.302, "c": 10.531}, "sites": [["Ho", "4a", 0, 0, 0.25], ["Ho", "8h", 0.1747, 0.6747, 0], ["P", "4b", 0, 0.5, 0.25], ["O", "4c", 0, 0, 0], ["N", "16l", 0.142, 0.642, 0.3495]], "relaxed_in": "r²SCAN", "starting_structure": "a calculated one from the Open Quantum Materials Database"}, "ground_state": {"method": "r²SCAN", "program": "our DFT code", "energy_above_hull_meV_per_atom": 0, "magnetic_order_without_4f_moments": "none"}, "notes_on_the_results": {"notes": ["Every transition is moved up by 0.69 eV, which makes the least direct gap 2.98 eV, as in HSE06. The band gap in HSE06 is 2.73 eV, and without phonons nothing is absorbed between the two.", "The transition across r²SCAN's least direct gap, at the zone-boundary point k = (0.5, 0.5, 0), is forbidden or nearly so: its Kane energy 2|p|²/m is under 0.01 eV. The first transition at that point whose mean Kane energy is 1 eV or more lies 1.18 eV higher.", "Direct absorption that is under 1 per μm, but can still matter in a thick piece, begins at the least direct gap of 2.98 eV.", "Some polarisation reaches 1 per μm at 3.13 eV, and at 3.84 eV all of them do, a spread of 0.71 eV. By axis, it is first reached at 3.84 eV across c and 3.13 eV along c.", "Up to 10 eV, the mean ε₂, smoothed, has peaks of 7.1 at 6.9 eV and 7.6 at 7.9 eV.", "Sunlight (AM1.5G) offers 3.7 mA/cm² above the band gap of 2.73 eV, of which a film 500 nm thick on a mirror, with no reflection at its front, absorbs 0.8 by direct transitions. With only the radiative loss of a perfect absorber with that gap, a film's efficiency would be 1.9%."], "on_the_method": {"known_error": "We have no test with 4f electrons held in the core, and in our tests on 54 other crystals with direct gaps over 1.2 eV, it missed the refractive index measured below the gap by 3% on average."}}, "run_times": {"this_property": ["Our DFT code, HSE06 single point with band energies (18 atoms, 75 k-points, bands at 3 k-points): 1.9 min on 16 vCPUs (AMD EPYC).", "Our DFT code, r²SCAN single point with independent-particle optics, 2 runs (18 atoms, 75 k-points): 11 s (1 k-point for the optics, 55 empty bands) and 1.7 min (79 empty bands) on 4 vCPUs (AMD EPYC).", "Together these used 38 vCPU-minutes."]}}